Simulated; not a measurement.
{"formula": "KNa2CuF6", "space_group": "P2_1/c", "property": "band gap", "method": {"name": "HSE06, without phonons or spin–orbit coupling", "program": "dft", "known_error": "In our tests on 44 magnetic insulators of 3d metals, HSE06 missed the measured gap, mostly an edge of absorption, by 0.7 eV on average, and was usually too wide."}, "notes": ["The least direct gap is taken within one spin.", "Excitations within a partly filled d shell can absorb light far below this gap.", "Coordinates of k are in the reciprocal axes of the conventional cell.", "The remaining notes are on the crystal's structure and ground state.", "r²SCAN can choose the wrong magnetic order, or give one to a crystal that really has none."], "caution": "The crystal's structure or ground state is in some doubt; see the notes after the results.", "structure": {"cell": {"a": 5.563, "b": 6.081, "c": 9.76, "beta": 123.83}, "sites": [["K", "2a", 0, 0, 0], ["Na", "4e", 0.2126, 0.0253, 0.7161], ["Cu", "2d", 0.5, 0, 0.5], ["F", "4e", 0.1911, 0.1486, 0.483], ["F", "4e", 0.2297, 0.7272, 0.8677], ["F", "4e", 0.4366, 0.1428, 0.3088]], "relaxed_in": "r²SCAN", "starting_structure": "a calculated one from the Alexandria database"}, "values": {"band_gap_eV": 4.18, "gap_type": "between opposite spins", "valence_top_at": "zone-boundary point k = (0, 0.5, 0.5)", "conduction_bottom_at": "zone-boundary point k = (0.5, 0.5, 0)", "least_direct_gap_eV": 4.41, "least_direct_gap_at": "Γ"}, "ground_state": {"method": "r²SCAN", "program": "dft", "energy_above_hull_meV_per_atom": 46, "band_gap_eV": 2.15, "magnetic_order": "ferromagnetic", "kind_of_order_is_decided_in_this_method": false}, "notes_on_the_results": {"notes": ["The valence top is in the majority spin, and the conduction bottom in the other.", "The remaining notes are on the crystal's structure and ground state.", "The magnetic order is undecided, since the lowest states are too close to rank with confidence.", "The gap depends on the order: in r²SCAN and on the same k-points, another state, with opposed spins and no net moment, has a gap that is 0.05 eV wider."]}, "run_times": {"this_property": ["HSE06 single point with band energies (20 atoms, 36 k-points, bands at 8 k-points, spin-polarised): 2.5 min on 16 vCPUs (Intel Xeon)."]}}